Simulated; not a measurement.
{"formula": "C13H18O2", "space_group": "P-1", "property": "spin–orbit splittings at the band edges", "method": {"name": "r²SCAN with spin–orbit coupling", "program": "dft", "known_error": "In our tests on 11 semiconductors with no atom heavier than tellurium, r²SCAN's split-off energies were typically 5% under the measured ones (in Carrier and Wei, arXiv:cond-mat/0403409), while its gaps are usually too narrow, and its spin splittings have had only one test against measurement (Sakano et al., arXiv:1205.3005)."}, "notes": ["The bands, and so the gap, were made self-consistent with spin–orbit coupling, with no atom moved.", "The crystal has an inversion, which with time reversal keeps every level twofold, so no band's spins are split.", "Coordinates of k are in the reciprocal axes of the conventional cell.", "The remaining notes are on the crystal's structure and ground state.", "In a crystal of molecules, the gap in r²SCAN+rVV10 was typically 35 to 45% narrower than by G₀W₀ in our tests."], "values": {"r²SCAN_gap_without_the_coupling_eV": 4.82, "r²SCAN_gap_with_the_coupling_eV": 4.82, "valence_top_at": "zone-boundary point k = (0.5, 0, −0.5)", "conduction_bottom_at": "zone-boundary point k = (0.5, 0, −0.5)", "valence_spin_splitting_meV": 0, "valence_spin_splitting_coefficient_α_eV_Å": 0, "conduction_spin_splitting_meV": 0, "conduction_spin_splitting_coefficient_α_eV_Å": 0}, "structure": {"cell": {"a": 6.549, "b": 7.253, "c": 10.939, "alpha": 94.86, "beta": 93.07, "gamma": 92.01}, "sites": [["C", "2i", 0.0229, 0.3095, 0.1449], ["C", "2i", 0.0256, 0.0028, 0.2055], ["C", "2i", 0.032, 0.2284, 0.4699], ["C", "2i", 0.061, 0.5161, 0.174], ["C", "2i", 0.0998, 0.1999, 0.2502], ["C", "2i", 0.1836, 0.9707, 0.8549], ["C", "2i", 0.1955, 0.77, 0.8843], ["C", "2i", 0.2526, 0.194, 0.5034], ["C", "2i", 0.2909, 0.5553, 0.2011], ["C", "2i", 0.3248, 0.2378, 0.2852], ["C", "2i", 0.3318, 0.1018, 0.8744], ["C", "2i", 0.3739, 0.447, 0.3057], ["C", "2i", 0.3857, 0.1369, 0.3974], ["H", "2i", 0.0217, 0.4359, 0.7457], ["H", "2i", 0.0051, 0.5916, 0.0973], ["H", "2i", 0.0242, 0.9078, 0.2777], ["H", "2i", 0.1156, 0.264, 0.0679], ["H", "2i", 0.129, 0.9494, 0.1362], ["H", "2i", 0.2511, 0.7553, 0.9788], ["H", "2i", 0.2542, 0.0942, 0.5727], ["H", "2i", 0.3005, 0.6976, 0.8241], ["H", "2i", 0.3103, 0.2404, 0.8468], ["H", "2i", 0.3233, 0.7031, 0.2252], ["H", "2i", 0.3104, 0.5041, 0.3907], ["H", "2i", 0.311, 0.3254, 0.5517], ["H", "2i", 0.3711, 0.5172, 0.1174], ["H", "2i", 0.367, -0.0127, 0.3746], ["H", "2i", 0.4068, 0.1807, 0.2067], ["H", "2i", 0.4796, 0.0753, 0.9175], ["H", "2i", 0.4532, 0.8319, 0.5744], ["H", "2i", 0.4595, 0.5321, 0.6816], ["O", "2i", 0.026, 0.7436, 0.646], ["O", "2i", 0.0957, 0.7572, 0.4535]], "relaxed_in": "r²SCAN+rVV10", "starting_structure": "a measured one from the Crystallography Open Database"}, "ground_state": {"method": "r²SCAN+rVV10", "program": "dft", "energy_above_hull_meV_per_atom": 122, "magnetic_order": "none"}, "notes_on_the_results": {"notes": ["Without the coupling, neither edge is a threefold level that lies clear of the other bands, so no split-off energy is given.", "The remaining notes are on the crystal's structure and ground state.", "Its volume ends 7% smaller than in the measured structure from which it began. The calculation leaves out thermal and zero-point expansion."]}, "run_times": {"this_property": ["r²SCAN single point, 2 runs (66 atoms): 7 s (24 k-points) and 19 s (80 k-points) on 16 vCPUs (AMD EPYC).", "r²SCAN single point with band energies, 2 runs (66 atoms, 24 k-points): 17 s (bands at 80 k-points) and 21 s (bands at 47 k-points) on 16 vCPUs (AMD EPYC).", "r²SCAN+SOC single point with band energies (66 atoms, 24 k-points, with a search for the band edges over many further k-points): 21 s on 16 vCPUs (AMD EPYC).", "Together these used 23 vCPU-minutes."]}}